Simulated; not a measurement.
{"formula": "HgCdSe2", "space_group": "P-4m2", "property": "Bader charges", "method": {"name": "r²SCAN+rVV10, with Bader's analysis of the density", "program": "our DFT code", "known_error": "In our tests on over 100 crystals, our DFT code's and VASP's mean charges of an element differed by 0.01 e in the median, and by about 0.3 e at most, in perchlorates, where our DFT code's match a calculation with all the electrons."}, "notes": ["A Bader charge is not an oxidation state: in a salt it's usually smaller, and in an alloy it also counts how the atoms share the space.", "Our own script averages the atoms' charges, and gives any maximum of the density on a bond between two like atoms of a non-metal or metalloid to those atoms.", "The values leave out spin–orbit coupling.", "The remaining notes are on the crystal's structure and ground state.", "With spin–orbit coupling a gap in r²SCAN+rVV10 is usually too narrow, so it needn't be nearer the real one than the gap without."], "caution": "The crystal's structure or ground state is in some doubt; see the notes after the results.", "structure": {"cell": {"a": 4.336, "c": 6.105}, "sites": [["Hg", "1a", 0, 0, 0], ["Cd", "1c", 0.5, 0.5, 0.5], ["Se", "2g", 0, 0.5, 0.2529]], "relaxed_in": "r²SCAN+rVV10", "starting_structure": "a calculated one from the Materials Project"}, "values": {"mean_charges_e": {"Hg": 0.44, "Cd": 0.81, "Se": -0.62}, "mean_basin_volumes_Å3": {"Hg": 27.2, "Cd": 22.3, "Se": 32.6}}, "ground_state": {"method": "r²SCAN+rVV10", "program": "our DFT code", "energy_above_hull_meV_per_atom": 17, "magnetic_order": "none"}, "notes_on_the_results": {"notes": ["The remaining notes are on the crystal's structure and ground state.", "In r²SCAN+rVV10, a gap as narrow as this crystal's is often half the real one, or less."]}, "run_times": {"this_property": ["Our DFT code, r²SCAN+rVV10 single point with Bader charges (4 atoms, 360 k-points): 10 s on 4 vCPUs (AMD EPYC)."]}}